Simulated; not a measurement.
{"formula": "CuAuSbTe", "space_group": "R-3m", "property": "optical response and colour of a metal", "method": {"name": "r²SCAN", "program": "dft", "known_error": "In our tests on 21 metals, its reflectance near 633 nm missed the measured one by 4 percentage points in the median, but by 19 to 28 in copper, TiN and AuAl₂, and in an earlier test by 38 in VN."}, "notes": ["The spectrum is that of independent particles, without local fields or spin–orbit coupling. The free electrons' damping isn't calculated, but taken as 0.1 eV. The transitions between bands are smeared by 0.1 eV, and their lifetimes, which would smooth peaks and dips, are left out.", "A reflectance is a flat surface's at normal incidence, and the colour is that of its mirror reflection in daylight. They and ε are means over polarisations. The film is free-standing and has that mean ε, and the sunlight is AM1.5G. The sphere is far smaller than the wavelength, and a value for a range is a mean over photon energy.", "The lowest plasmon is taken as the first energy at which ε₁ rises through zero with an ε₂ under 2, or under 5 if that zero is sharp. The strongest peak of energy loss can lie far higher."], "structure": {"cell": {"a": 4.102, "c": 39.198}, "sites": [["Cu", "6c", 0, 0, 0.1849], ["Au", "6c", 0, 0, 0.3122], ["Sb", "6c", 0, 0, 0.3881], ["Te", "6c", 0, 0, 0.1197]], "relaxed_in": "r²SCAN", "starting_structure": "a calculated one from the Alexandria database"}, "values": {"unscreened_plasma_energy_of_free_electrons_eV": 4.5, "least_unscreened_plasma_energy_over_polarisations_eV": 4.22, "polarisation_of_plasmon_and_onset": "none, as they are those of the mean ε", "lowest_plasmon_eV": 3.06, "interband_onset_eV": null, "width_of_clear_window_above_plasmon_eV": 0.0, "reflectance_percent": {"450 nm": 50, "550 nm": 64, "633 nm": 68, "650 nm": 68}, "permittivity_at_633_nm": {"ε1": -12, "ε2": 12}, "interband_ε2": {"0.5 eV": 107, "0.75 eV": 63, "1 eV": 35, "1.25 eV": 29, "1.5 eV": 20, "2 eV": 11, "3 eV": 4.2, "5 eV": 7.2}, "plasmonic_quality_−ε1/ε2_at_633_nm": 0.94, "colour_CIELAB": {"L*": 85, "a*": -5, "b*": 14, "C*": 14}, "sunlight_absorbed_by_an_opaque_piece_percent": 32, "daylight_through_a_10_nm_film_percent": 37, "width_of_hyperbolic_range_eV": 0.0, "absorption_of_a_small_sphere_in_water_um2_per_um3": {"400 to 700 nm": 33, "700 to 1350 nm": 4.4}, "mean_interband_ε2_from_800_to_2500_nm": 46}, "ground_state": {"method": "r²SCAN", "program": "dft", "energy_above_hull_meV_per_atom": 105, "magnetic_order": "none"}, "notes_on_the_results": {"notes": ["The free electrons' plasma energy is 4.50 eV (4.6 across c and 4.2 along c). With the transitions between bands, the lowest plasmon lies at 3.06 eV, where the mean ε₁ rises through zero and ε₂, with the free electrons' part, is 4.1. With such a loss a zero counts only if its width is under a fifth of its energy, and this one's width is 0.61 eV. By axis, the lowest plasmons are: none under 8 eV (a zero at 3.16 eV is too damped) across c and 2.91 eV along c.", "Up to 8 eV, the mean ε₂ of the transitions between bands has a local peak of 12 at 3.9 eV. It is already over 1 at 0.3 eV, the lowest energy that is looked at, so no onset is given. It is over 1 at the plasmon, so no clear window, in which it would stay under 1, opens there.", "At 633 nm, by axis, ε is −8.7 + 12i across c and −18 + 13i along c. Depending on the polarisation, it reflects 64% across c and 78% along c, a contrast of 14 points.", "Between 0.5 and 5 eV, a small sphere of it in water absorbs with its most prominent peak at 2.76 eV, where its cross-section for each volume is 64 μm² per μm³ and ε is −2.2 + 3.4i for the polarisation that absorbs most. The sphere's plasmon needs ε₁ near −3.5 and a small ε₂.", "From 4.13 eV to 5.41 eV, ε₁ is negative for one polarisation and positive for another, and that is the widest of several such stretches. But to count as hyperbolic it has to be larger in size than ε₂ in both, and no such range is 0.05 eV wide. Within that stretch it comes nearest at 4.76 eV, where ε is 2.0 + 6.8i across c and −4.1 + 6.8i along c.", "r²SCAN puts the filled d bands of Cu and Au too high, so any transitions from them begin too low, in a true metal by some tenths of an eV. Local fields would change ε most for light polarised perpendicular to its layers."]}, "run_times": {"this_property": ["r²SCAN single point with independent-particle optics (8 atoms, 392 k-points, 125 bands, k·p interpolation between the k-points): 2.1 min on 4 vCPUs (Intel Xeon)."]}}